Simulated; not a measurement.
{"formula": "La2NiAlO6", "space_group": "C2/m", "property": "relaxed structure and formation energy", "method": {"name": "r²SCAN+U (U = 2.4 eV on Ni)", "program": "dft", "known_error": "On oxides and halides with a U in our tests, it missed measured formation enthalpies by 0.03 eV per atom and volumes by 1% on average. Its competing phases and elements may have used any of our builds. Put on one zero, their energies agreed within 0.13 meV per atom in nine of ten, but about one magnetic run in fifty ended in another state."}, "notes": ["A learned potential took the relaxation's first steps, and DFT finished it. No distortion of lower symmetry was looked for, except any that an order of spins or orbitals brings, so the crystal may be unstable against one.", "The hull is built from a list of measured and predicted phases of these elements, in the same method. Most of those were relaxed by a learned potential and then loosely by DFT, which in a few left the potential's cell as it was.", "The energies of the metals with a U, and of O₂, F₂ and Cl₂, each have a shift that is fitted to measured formation enthalpies.", "A label such as O1 counts that element's sites, in the structure's order.", "The formation energy is relative to double hcp La, Ni's fitted energy, fcc Al and O₂'s fitted energy.", "Our list of phases has no other structure of this formula, so none was compared.", "In our tests on oxides, the gap in r²SCAN with a U missed measured ones by 0.5 eV on average, and was about as often too wide as too narrow.", "r²SCAN+U can choose the wrong magnetic order, or give one to a crystal that really has none."], "caution": "Some of these results are doubtful; see the notes after them.", "values": {"formation_energy_eV_per_atom": -3.052, "energy_above_hull_meV_per_atom": 41, "band_gap_eV": 0.59, "gap_is_direct": false, "least_direct_gap_eV": 0.79, "density_g_per_cm3": 6.8, "volume_Å3_per_atom": 11.22, "magnetic_order": "ferromagnetic", "kind_of_order_is_decided_in_this_method": true, "net_moment_μB_per_formula_unit": 1.0, "dimensions_of_bonding": 3, "is_polar": false, "nearest_neighbours_Å": {"Al–O": 1.86, "Ni–O": 1.9, "La–O": 2.41}, "neighbours": {"La": "12 O at 2.41 to 2.97 Å [distorted LaO₁₂ cuboctahedron]", "Ni": "6 O (4 at 1.90 and 2 at 2.10 Å) [NiO₆ octahedron, uneven bonds]", "Al": "6 O (2 at 1.86 and 4 at 1.92 Å) [AlO₆ octahedron]", "O1": "1 Al at 1.86 Å, 1 Ni at 2.10 Å (Al–O–Ni 163°) and 4 La (1 at 2.41, 2 at 2.69 and 1 at 2.97 Å)", "O2": "1 Ni at 1.90 Å, 1 Al at 1.92 Å (Ni–O–Al 165°) and 4 La (2 at 2.54 to 2.55 and 2 at 2.88 to 2.94 Å)"}, "shortest_distances_of_other_pairs_Å": {"La–Ni": 3.29, "La–Al": 3.31, "La–La": 3.76, "Ni–Al": 3.79}, "lowest_mixture_of_other_formulas": [{"formula": "LaAlO3", "space_group": "R-3c", "share_of_atoms": 0.5, "formation_energy_eV_per_atom": -3.706, "structure_is_from": "the Materials Project"}, {"formula": "LaNiO3", "space_group": "R-3c", "share_of_atoms": 0.5, "formation_energy_eV_per_atom": -2.478, "structure_is_from": "the Materials Project"}], "energy_above_that_mixture_meV_per_atom": 41}, "structure": {"cell": {"a": 9.422, "b": 5.333, "c": 5.379, "beta": 123.86}, "sites": [["La", "4i", 0.2518, 0, 0.7556], ["Ni", "2a", 0, 0, 0], ["Al", "2d", 0, 0.5, 0.5], ["O", "4i", 0.2647, 0, 0.3198], ["O", "8j", 0.0309, 0.2493, 0.7825]], "relaxed_in": "r²SCAN+U (U = 2.4 eV on Ni)", "before_relaxation": {"source": "a calculated one from the Alexandria database", "space_group": "P2_1/c", "cell": {"a": 5.432, "b": 5.38, "c": 9.484, "beta": 123.74}, "sites": [["La", "4e", 0.2423, 0.0106, 0.7477], ["Ni", "2a", 0, 0, 0], ["Al", "2d", 0.5, 0, 0.5], ["O", "4e", 0.2011, 0.2373, 0.4635], ["O", "4e", 0.2243, 0.7385, 0.4628], ["O", "4e", 0.3287, 0.0028, 0.265]]}}, "notes_on_the_results": {"notes": ["The crystal's relaxation began in space group P2_1/c with 20 atoms in the primitive cell, and ended within 0.03 Å of the higher symmetry of space group C2/m.", "Through its 12 O, La shares faces with 6 La, 4 Ni and 4 Al, and corners with 12 La. Through its 6 O, Ni shares faces with 8 La, and corners with 6 Al. Through its 6 O, Al shares faces with 8 La, and corners with 6 Ni.", "Occupations of the d shells' natural orbitals, out of 1 for each spin, with U = 2.4 eV on Ni: Ni, majority 1.00 × 3, 0.99, 0.61 and minority 1.00 × 2, 0.99, 0.34, 0.22.", "The electrons with a U may settle in several states, and this is the lowest that a search found in this cell.", "The band gap is indirect, from a point near k = (0, 0.12, 0.5) to a point near k = (0.99, 0.47, −0.5). Both edges of the gap belong to the majority spin. The least direct gap within one spin lies at a point near k = (1, 0.43, −0.41). Here k is in the reciprocal axes of the conventional cell."]}, "run_times": {"relaxation_and_ground_state": ["The learned potential PET-OMat, first guess at the structure, which DFT may not use (20 atoms): 10 s on 4 vCPUs (Intel Xeon).", "r²SCAN+U single point, 7 runs (20 atoms): from 12 s (24 k-points, spin-polarised, light settings) to 22 s (36 k-points, spin-polarised) on 4 vCPUs (AMD EPYC), summing to 2.0 min.", "r²SCAN+U single point, 18 runs (spin-polarised): from 10 s (20 atoms, 96 k-points, light settings) to 60 s (80 atoms, 32 k-points, light settings) on 16 vCPUs (AMD EPYC), summing to 6.6 min.", "r²SCAN+U search for the lowest filling of the orbitals, 3 runs (20 atoms, 12 k-points, spin-polarised, light settings): 14 to 61 s each on 4 vCPUs (AMD EPYC), summing to 2.1 min.", "r²SCAN+U relaxation, 4 runs (spin-polarised): from 32 s (20 atoms, 90 k-points, 9 steps) to 1.7 min (40 atoms, 50 k-points, 10 steps) on 16 vCPUs (AMD EPYC), summing to 3.9 min.", "r²SCAN+U single point with band energies, 3 runs (10 atoms, 7×7×7 k-mesh, spin-polarised): from 10 s (bands at 30 k-points) to 18 s (bands at 286 k-points) on 16 vCPUs (AMD EPYC), summing to 41 s.", "Together these used 3.3 vCPU-hours."]}}